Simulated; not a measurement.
{"property": "binding energies and charge levels of a defect pair", "host": "germanium", "formula": "Ge", "space_group": "Fd-3m", "defect": "In on a site of Ge next to Sb on a site of Ge", "symbol": "In_Ge–Sb_Ge", "method": "The defects' values and the gaps are calculated by DFT, and not measured. The main ones are the hybrid HSE06's, with r²SCAN's beside them where those were obtained. The program is the DFT code, a plane-wave PAW code, at 420 eV, with one mean-value k-point in each supercell. In every functional the cell is held at r²SCAN's lattice, and the host's sites and the distances between them are r²SCAN's. At each charge r²SCAN relaxed many starts in the small cell (sites, bonds made or broken, spins and random moves), and the best of those in the main cell. HSE06 then relaxed the best few at the charges that might be stable, with further starts where a carrier might settle on one atom. In the main cell the lowest states' energies add r²SCAN's change from that k-point to a 2×2×2 mesh. Charged cells have Kumagai and Oba's correction (Phys. Rev. B 89, 195205), by our own code, with the static permittivity. Band edges are the perfect crystal's in the same functional, a hybrid's from a coarse mesh plus r²SCAN's change to a fine one, and they aren't shifted to the measured gap. As a check of the size, r²SCAN's lowest structures were relaxed again in the large cell. There is no spin–orbit coupling, dispersion term or vibrational energy. Each run's spin is collinear and fixed. Open shells with no net spin were tried only on dangling bonds in a covalent crystal, or where some moments had turned over by themselves. Holes on separate anions were mostly tried only with parallel spins, so their net spin is undecided.", "known_error": "Against 60 measured levels of pairs, most of them in Si and none a deep one in an oxide, this method's HSE06 missed by 0.09 eV on average and by at most 0.42, so close levels or spins may be in the wrong order, and 14 of the 60 came out metastable or at or beyond a band's edge. Against 18 measured binding energies HSE06 missed by 0.21 eV on average and by at most 0.74, nearly always binding too strongly. Other functionals' values weren't checked against measurements. Levels in wide-gap oxides and nitrides are probably less sure, since they move with the share of exact exchange. The large cell moved about 95% of r²SCAN's levels and bindings by 0.09 eV or less, though it tends to move a layered host's further. Searching 61 defects again, with three times the random moves, found a lower state in HSE06 for 5 of them, by 0.2 to 0.5 eV, and at 7 of 183 stable charges.", "definitions": "The two parts are nearest neighbours of their kinds of site, and an interstitial lies beside its partner or on an atom beside it. A binding energy is the separate parts' energy less the pair's, so it's positive where they attract. At a fixed charge the parts share it in the cheapest way that their counted states allow, which may leave a hole (h⁺) or an electron (e⁻) to the crystal. At a given Fermi level each has its own stable charge, and electrons come and go at that level. A neutral defect is the lowest of its neutral state and its charged ones with their carriers given to the crystal, at the band's edge or self-trapped. Each charge has the lowest sites, shape and spin that were found for it, so a level may join states on unlike sites. Levels are thermodynamic. Stable charges, structures and unlabelled values are HSE06's. A level at or just beyond an edge is of a localised state, and may lie inside the real gap, above all where HSE06's is too narrow. Another functional's values are for the same charges, from its own valence band, and may lie outside its own gap. They're left out where no such state was obtained in it, or its lowest isn't counted. A state isn't counted if a carrier has over 30% of its weight spread on the far half of the atoms, so shallow, hydrogen-like levels are missing, and such a donor or acceptor shows as charged across the gap. Nor is one in which the host breaks down at an extreme charge, by joining its anions with more holes than the parts bring or by further atoms leaving their sites, though most that have a milder charge's shape do count, as do most pairs with v_O at +2. Such states weren't searched in full. A state's energy is its cell's less the perfect cell's, with its electrons exchanged at the valence band's top and no reservoir for its atoms. Its nearest atoms are in Å from its middle. An atom's moment is the spin in its share of the cell, which can be a neighbour's dangling bond's. A small v is a vacancy.", "notes_with_values_in_HSE06_unless_they_name_another_method": [], "band_gap_eV": {"HSE06": 0.75, "r2SCAN": 0.35}, "binding_energies": {"at_fixed_charge": [{"reaction": "In_Ge(-1) + Sb_Ge(+1) → In_Ge–Sb_Ge(0)", "binding_eV": {"HSE06": 0.43, "r2SCAN": 0.41, "r2SCAN_in_the_large_cell": 0.41}}], "by_fermi_level_in_HSE06": [{"fermi_level": "the valence band's top", "reaction": "In_Ge(-1) + Sb_Ge(+1) → In_Ge–Sb_Ge(0)", "binding_eV": {"HSE06": 0.43}}, {"fermi_level": "mid-gap", "reaction": "In_Ge(-1) + Sb_Ge(+1) → In_Ge–Sb_Ge(0)", "binding_eV": {"HSE06": 0.43}}, {"fermi_level": "the conduction band's bottom", "reaction": "In_Ge(-1) + Sb_Ge(+1) → In_Ge–Sb_Ge(0)", "binding_eV": {"HSE06": 0.43}}], "between_neutral_defects_in_HSE06": {"binding_eV": {"HSE06": 1.18}, "with_their_carriers_in_the_crystal": ["In_Ge(-1)", "Sb_Ge(+1)"]}, "further_apart_in_r2SCAN": {"charge": 0, "about": "Some pairings beyond nearest neighbours, on the nearest pair's kinds of site, each relaxed once at its spin, with no search. A negative energy means that it's bound more strongly.", "pairings": [{"sites_apart_Å": 4.01, "energy_above_the_nearest_pair_eV": {"r2SCAN": 0.2}}, {"sites_apart_Å": 4.71, "energy_above_the_nearest_pair_eV": {"r2SCAN": 0.21}}, {"sites_apart_Å": 5.68, "energy_above_the_nearest_pair_eV": {"r2SCAN": 0.25}}]}}, "stable_charges_in_HSE06": [0], "charge_transition_levels": [], "parts_alone": {"In_Ge": {"stable_charges_in_HSE06": [-1], "charge_transition_levels": []}, "Sb_Ge": {"stable_charges_in_HSE06": [1], "charge_transition_levels": []}}, "states": [{"method": "HSE06, with r²SCAN's change to the finer mesh in its energy", "charge": 0, "stable_for_fermi_levels_eV": [0.0, 0.75], "net_spin_μB": 0, "structure": "One Sb lies on a 4-fold site of Ge, with 3 Ge at 2.60 to 2.61 Å and 1 In at 2.75 Å. One In lies on a 4-fold site of Ge, with 3 Ge at 2.55 Å and 1 Sb at 2.75 Å. Those two atoms are 2.75 Å apart.", "energy_eV": {"HSE06": -3497.923}, "of_which_Kumagai_Oba_correction_eV": 0, "nearest_atoms": ["Sb -0.79 0.79 -0.79", "In 0.79 -0.79 0.79", "Ge 2.18 0.83 2.18", "Ge 2.18 -2.18 -0.83", "Ge -0.83 -2.18 2.18", "Ge -2.27 -0.76 -2.27", "Ge -2.27 2.27 0.76", "Ge 0.76 2.28 -2.28"]}], "search": {"charges_tried": [-2, -1, 0, 1, 2], "r2SCAN_relaxations_in_the_small_cell": 210, "r2SCAN_relaxations_in_the_main_cell": 11, "HSE06_relaxations": 1}, "host_crystal": {"lattice": "relaxed in r²SCAN", "primitive_cell_Å": ["0.0000 2.8377 -2.8377", "-2.8373 -2.8377 0.0000", "0.0000 2.8377 2.8377"], "atoms_Å": ["Ge -2.1280 0.7094 -2.1283", "Ge -0.7093 2.1283 2.1283"], "static_permittivity_in_r2SCAN_xx_yy_zz": [17.6, 17.6, 17.6], "supercells": {"small": {"atoms": 64, "nearest_image_Å": 11.3}, "main": {"atoms": 216, "nearest_image_Å": 17.0, "matrix": [[3, 6, 3], [3, 0, 3], [3, 0, -3]], "k_point": [0.23, -0.23, -0.25]}, "large": {"atoms": 440, "nearest_image_Å": 23.7}}}, "run_times": ["search of many r²SCAN relaxations, four at a time, in the small cell, 9 runs (64 atoms): 607 to 2,508 s each on 16 vCPUs (AMD EPYC).", "r²SCAN relaxation, in the main cell: 79 s on 32 vCPUs (AMD EPYC).", "r²SCAN relaxation, in the main cell, 14 runs: 7 to 13 s each on one H100.", "HSE06 band edges, in the primitive cell (2 atoms): 10 s on 32 vCPUs (AMD EPYC).", "r²SCAN band edges, in the primitive cell, 2 runs (2 atoms): 6 to 20 s each on 32 vCPUs (AMD EPYC).", "HSE06 relaxation, in the main cell, 2 runs: 16 to 19 s each on one H100.", "r²SCAN single point, in the main cell on 2×2×2 k-points: 239 s on 32 vCPUs (AMD EPYC).", "r²SCAN single point, in the main cell on 2×2×2 k-points, 8 runs: 11 to 21 s each on one H100.", "r²SCAN single point, in the main cell: 6 s on one H100.", "r²SCAN relaxation, in the large cell, 2 runs: 14 to 17 s each on one H100."]}